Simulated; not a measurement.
{"formula": "Cs2HgSn3Se8", "space_group": "P2_12_12_1", "property": "the band gap as a Kohn–Sham gap plus an explicit derivative discontinuity", "method": {"name": "the GLLB-SC potential, starting from the crystal as relaxed in r²SCAN+rVV10", "program": "GPAW 26.7.0", "run_in": "GLLB-SC", "in_general": "Kuisma and colleagues' potential (2010) models exact exchange, and jumps when an electron is added. It runs self-consistently on the ground state's structure, in any antiferromagnetic order, without spin–orbit coupling. Against measured gaps (Tran and Blaha's list, 2017), at measured cells, ours err by 0.35 eV without bias for 29 common s–p semiconductors. They average 0.8 eV too high for 19 wide-gap insulators, and 0.9 too low for four copper(I) compounds. GPAW gives the levels and the discontinuity, and our own scripts find the band edges. Any check in JDFTx uses pseudopotentials from an atomic solver of our own, since it can't read GPAW's files."}, "values": {"band_gap_in_GLLB-SC_in_eV": 2.17, "excess_of_the_least_direct_gap_over_the_band_gap_in_GLLB-SC_in_eV": 0}, "structure": {"cell": {"a": 7.962, "b": 12.639, "c": 18.569}, "sites": [["Cs", "4a", 0.2394, 0.1851, 0.1577], ["Cs", "4a", 0.2493, 0.119, 0.5487], ["Hg", "4a", 0.016, 0.9972, 0.3464], ["Sn", "4a", 0.0091, 0.4787, 0.6537], ["Sn", "4a", 0.2329, 0.4245, 0.9843], ["Sn", "4a", 0.2396, 0.4425, 0.3237], ["Se", "4a", 0.0068, 0.117, 0.9494], ["Se", "4a", 0.0144, 0.1077, 0.7379], ["Se", "4a", 0.0263, 0.8744, 0.2286], ["Se", "4a", 0.0357, 0.8666, 0.4594], ["Se", "4a", 0.2359, 0.6347, 0.1593], ["Se", "4a", 0.2347, 0.6236, 0.955], ["Se", "4a", 0.2393, 0.8584, 0.8509], ["Se", "4a", 0.2428, 0.6419, 0.354]], "relaxed_in": "r²SCAN+rVV10", "starting_structure": "a measured one from the Crystallography Open Database"}, "notes_on_the_results": {"notes": ["Band gap in GLLB-SC, by GPAW, on the structure that r²SCAN+rVV10 gave: 2.17 eV, direct, at Γ.", "The Kohn–Sham levels lie 1.50 eV apart, and the derivative discontinuity raises the empty ones by 0.67 eV.", "Band gap in r²SCAN+rVV10 itself, by our DFT code in the ground state: 1.40 eV, direct, at Γ."]}, "run_times": {"this_calculation": ["GPAW, GLLB-SC ground state and band-edge search (56 atoms, 6 k-points): 2.4 h on 32 vCPUs (AMD EPYC)."]}}